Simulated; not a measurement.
{"formula": "SnO2", "space_group": "P4_2/mnm", "property": "point defect", "of": {"defect": "Zn on Sn's site"}, "method": {"name": "r²SCAN supercell at one k-point, searched from several starting structures in PBEsol, corrected for its size, and set against HSE06's band edges, with the energies of the states that are stable or nearly so from a larger supercell of 144 atoms", "program": "VASP 6.6.1, with our DFT code for the band edges and the permittivity, and pydefect 0.10.1 for the correction", "known_error": "This sort of defect wasn't checked systematically, but donors' levels deeper than 0.1 eV were 0.4 eV from measured ones on average, and anion vacancies' 0.6 eV, and localised holes were up to 0.8 eV too deep; formation energies were 0.5 eV off for Schottky and Frenkel pairs, nearly all in halides, and a like calculation of neutral oxygen vacancies was 0.8 eV off; those tests had no larger supercell."}, "notes": ["Charges from +2 to −2 were calculated, in a supercell of 72 atoms whose images lie 9.5 Å apart. There, at one mean-value k-point, away from Γ, VASP relaxed 22 defect structures with PBEsol, and then, with r²SCAN, the best at each charge that the defect held. A relaxation stops, often at its first step in the second functional, once it is predicted to gain under 4 meV more in the first or 8 meV in the second, and that gain is counted. One that runs out of steps may have up to 50 meV left. The size correction (after Kumagai and Oba) uses a static permittivity of 9.6 to 11.9 by axis.", "O₂ is taken as no richer than at 1000 K and 1 bar, and all else is at 0 K.", "The remaining notes are on the crystal's structure and ground state.", "The gap of an oxide of Zn, Cd, In or tetravalent Sn in r²SCAN is often half the real one."], "caution": "Some of these results are doubtful; see the notes after them.", "values": {"host_band_gap_eV": 2.84, "stable_charges": null, "transition_levels": [{"charges": "+1/0", "above_valence_band_eV": null, "below_conduction_band_eV": null}, {"charges": "0/-1", "above_valence_band_eV": null, "below_conduction_band_eV": null}, {"charges": "-1/-2", "above_valence_band_eV": 1.64, "below_conduction_band_eV": 1.2, "kind": "hole localised at the defect"}], "formation_energy_with_fermi_level_at_valence_band_top_eV": {"+1": 3.72, "0": null, "-1": 5.13, "-2": 6.77}, "formation_energy_with_fermi_level_in_mid_gap_eV": 3.71, "growth_for_these_energies": {"favours_the_defect": "most", "chemical_potentials_from_elements_at_0_K_eV": {"Zn": -2.17, "Sn": -3.41}, "in_equilibrium_with": ["O₂ gas at 1000 K and 1 bar", "solid ZnO from the Materials Project"]}, "unpaired_electrons": {"+1": 1, "0": 0, "-1": 1, "-2": 0}}, "structure": {"cell": {"a": 4.76, "c": 3.201}, "sites": [["Sn", "2a", 0, 0, 0], ["O", "4f", 0.3059, 0.3059, 0]], "relaxed_in": "r²SCAN", "starting_structure": "a measured one from the Crystallography Open Database"}, "ground_state": {"method": "r²SCAN", "program": "our DFT code", "energy_above_hull_meV_per_atom": 0, "magnetic_order": "none"}, "notes_on_the_results": {"notes": ["Aligned by the mean electrostatic potential, HSE06's valence-band top lies 0.90 eV below r²SCAN's, and its conduction-band bottom 0.15 eV above r²SCAN's, whose gap is 1.80 eV with the supercell's settings. These values leave out spin–orbit coupling, which hardly changes the ground state's gap. Unless it is said below, a deep level stays put while those edges move, so its depth changes by that edge's shift.", "With r²SCAN, VASP also relaxed the states that are stable or nearly so in a larger supercell, of 144 atoms whose images lie 13.5 Å apart, and corrected them likewise. That changed their energies by −0.03 eV at +1, −0.04 eV at 0, −0.02 eV at −1, −0.06 eV at −1 with the hole trapped and +0.07 eV at −2. The results include those changes, while the structures, the relaxation that follows a capture and any other state's energy are the first cell's. Counting from the valence-band top, the first cell alone gave (+1/−1) at 0.71 eV; (−1/−2) at 1.52 eV. A still larger cell might move (−1/−2) by up to as much again, either way.", "The charges' crossing (+1/−2) lies 1.01 eV above the valence-band top. At the level (−1/−2) the hole is localised on a single Zn (one with 6 O neighbours). Its energy is taken from the orbital that it empties, in the distorted cell with that orbital filled, since r²SCAN would spread it out, and moves with the valence-band top from r²SCAN to HSE06.", "At a charge of −2, it has 6 O at 2.07 to 2.11 Å, where Sn had 6 O at 2.06 Å. At a charge of +1, with one unpaired electron and 51% of the atoms' spin on two O, it has 5 O at 1.91 to 2.10 Å, where Sn had 6 O at 2.06 Å (of which 1 O is now 2.44 Å away), and lies 0.3 Å off the site, and one O atom has moved 1.2 Å off its site, and two O have formed a bond of 1.43 Å. At a charge of −1 the defect has the localised hole. 36% of its orbital is on one Zn, with 47% in all on four O nearby. The Zn's 6 bonds to O, of 2.07 to 2.11 Å, shorten by between 0.00 and 0.10 Å.", "The following capture's numbers are only for information, and aren't settled, since the carrier is loosely trapped, and in GaN such a one's emission came out 0.8 eV too low. At a charge of −1 the defect can capture an electron from the conduction-band bottom, which frees 1.20 eV. The atoms then move, by 1.0 amu^½ Å in mass-weighted distance, and give 0.60 eV to phonons, so the emission peaks at 0.60 eV. Of that relaxation, 0.30 eV is the correction for the cell's size, mostly for the ions' polarisation beyond it. The motion and its forces are only those within the cell. By the forces that set off that motion, the phonons' mean energy is 69 meV, and so the Huang–Rhys factor is 8.7. That makes the band 0.48 eV wide at half its height in the cold, and 0.52 eV at 300 K. The two states' parabolas cross 0.15 eV up, which is the classical barrier to capture without light. Any error in HSE06's gap passes into these energies.", "The closed shell at a charge of 0 came out unstable beside a stable open one, from whose structure it wasn't started. So a lower form or spin of it may have been missed, and its energy and levels aren't settled. By this method a hole also traps itself in the perfect crystal, by 0.19 eV, so no more than the rest of its depth binds it to the defect.", "These numbers aren't settled, and are only for information. The charges that came out stable are +1, −1 and −2. With the Fermi level at the valence-band top, the formation energy came out at 4.78 eV at a charge of 0. Counted from the valence-band top, the runs put the level (+1/−1) at 0.70 eV.", "With the Fermi level at the valence-band top, the formation energy is 5.20 eV at a charge of +2. By these runs that charge is never stable, and in a larger cell the defect may not keep it.", "In GaN, two holes that spread as far over their neighbours as this one still came out about 0.2 eV too deep in the larger supercell. Its structure at a charge of 0 isn't described here, and may differ by bonds that are broken or made. Only the nearest neighbours are listed, so longer bonds may be left out. HSE06 often makes so wide a gap too narrow, by a few tenths of an eV or, in the widest, by over 2 eV, so levels may lie further from one edge or both than is given, and one just inside the true gap may be missed. The edges' error also passes into the formation energies of charged states, and of those with a shallow or localised carrier.", "This defect has no settled list of stable charges in r²SCAN or HSE06, so the functionals aren't compared on those, or on whether it has donor or acceptor levels. The one level that can be compared is (−1/−2): r²SCAN and HSE06 put it 58% and 39% of the way up their gaps, and differ by 19% of the gap. Levels that aren't settled in r²SCAN or HSE06 are left out of this comparison, and the functionals may differ more on those. These results aren't independent: the hybrid starts from r²SCAN's structures and spins and tries no other charge, and r²SCAN takes HSE06's band edges. The defect wasn't calculated in DD-RSH-CAM.", "Across a series of dopants on Sn's site in this crystal, r²SCAN, HSE06 and DD-RSH-CAM only partly agree on the trend of the levels that all three give as values. Among 12 dopants, 15 pairs of those levels have the same charges and lie at least 5% of the gap apart in some functional, and all three put 10 of these pairs in the same order. That leaves out any level that one of them doesn't settle, on which they may agree less. On whether a dopant can turn positive, negative, both or neither anywhere in the gap, they agree for 8 of the 12 whose stable charges all three give."]}, "run_times": {"this_property": ["Our DFT code, r²SCAN single point (6 atoms, 175 k-points): 2 s on 4 vCPUs (AMD EPYC).", "Our DFT code, HSE06 single point (6 atoms, 175 k-points): 9 s on 16 vCPUs (AMD EPYC).", "Our DFT code, r²SCAN single point with band energies (6 atoms, 250 k-points, bands at 4 k-points): 5 s on 4 vCPUs (AMD EPYC).", "Our DFT code, r²SCAN DFPT Γ-point phonons, permittivity and Born charges with their ground state (6 atoms, 192 k-points, further k-points of its own for the field's response): 4 s on one H100 GPU.", "pydefect, finite-size charge corrections, 32 runs: 2 to 6 s each on 4 vCPUs (AMD EPYC), summing to 1.7 min.", "Its runs, timed or not, include those on the perfect crystal, and any on an element, but not those behind its hull of competing phases."]}}